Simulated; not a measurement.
{"formula": "PrAuSb2", "space_group": "P4/nmm", "property": "Seebeck coefficient against doping and temperature", "of": {"carriers": "holes"}, "method": {"name": "Boltzmann equation at a constant relaxation time, on HSE06's bands without spin–orbit coupling, as our own script fitted them to its levels and r²SCAN's", "program": "Our DFT code and BoltzTraP2 26.3.1", "known_error": "In our tests on five undoped semimetals at 300 K, it had the wrong sign in two, and missed the measured coefficients by 8 to 79 μV/K, while it gave another, Fe₂VAl, a false gap of about 1 eV. In later tests with our DFT code on ScAs and WSi₂, whose bands overlap by over 1 eV, it had the right signs, and missed their small coefficients by up to 7 μV/K. Our only test on a doped crystal whose bands overlap by over 0.1 eV in r²SCAN was Cu₃SbSe₄, which is really a semiconductor, and there it missed measured coefficients by up to 370 μV/K. Those tests were with spin–orbit coupling."}, "notes": ["Each mass is that of one parabolic band with as many holes and the same conductivity or Seebeck coefficient. Those are of the holes alone, and count the undoped crystal's own among them.", "The values without an axis are for grains of all orientations side by side.", "While one sign of carrier conducts, the coefficient depends on how the relaxation time changes with energy, and not on its length. The second set of values has scattering in proportion to the density of states, which in doped crystals missed measurements by more, nearly always falling short, and sometimes had the wrong sign. Among undoped semimetals it had the measured sign in CoSi, NbP, NbAs, TaAs and ScAs, but on r²SCAN's bands not in Fe₂VAl.", "Doping only moves the Fermi level in the static crystal's bands, which is crude at 10²¹ per cm³. Phonon drag and polarons are left out, and whether the crystal can be so doped or so heated isn't calculated.", "The remaining notes are on the crystal's structure and ground state.", "Pr is calculated as trivalent, with its 4f electrons held in the core, so their moment and levels are left out. Its PAW file is pslibrary's, regenerated with an added f projector that was set by agreement with VASP.", "The ground state's values with spin–orbit coupling are our DFT code's without it, plus the changes that VASP finds in r²SCAN, since our DFT code can't add it with our PAW files that hold 4f electrons in the core."], "caution": "Some of these results are doubtful; see the notes after them.", "values": {"seebeck_coefficient_microvolt_per_K": null}, "structure": {"origin_choice": 2, "cell": {"a": 4.403, "c": 10.494}, "sites": [["Pr", "2c", 0.25, 0.25, 0.2564], ["Au", "2a", 0.75, 0.25, 0], ["Sb", "2b", 0.75, 0.25, 0.5], ["Sb", "2c", 0.25, 0.25, 0.8286]], "relaxed_in": "r²SCAN+rVV10", "starting_structure": "a calculated one from the Materials Project"}, "ground_state": {"method": "r²SCAN+rVV10", "program": "our DFT code", "energy_above_hull_meV_per_atom": 31, "magnetic_order_without_4f_moments": "none"}, "notes_on_the_results": {"notes": ["The fit to HSE06's levels misses by more than our check allows. The interpolation misses further points by about 21 meV, which is more than our check allows. So the figures are only a guide, and aren't counted as this crystal's values.", "The bands are r²SCAN's, corrected by a fit to HSE06's own levels at 97 k-points. Near the edges the fit misses a point that is left out of it by about 41 meV, on average.", "The bands have an overlap of 1.53 eV, against an overlap of 1.37 eV in r²SCAN. A narrow gap or an overlap can change much with the method, and these results with it. The 4f electrons of Pr are held in the core. That leaves out their moments, which would scatter the carriers, and their levels, which may lie in the gap and trap them.", "Within 0.3 eV of their top, the valence bands have maxima at Z (one valley) and at Γ (one valley, 0.06 eV lower). Valleys with a barrier of under 15 meV between them count as one.", "These bands leave out spin–orbit coupling, which our DFT code can't give with the PAW files that we made to hold 4f in the core. It would change the coefficient wherever it splits or moves a band's edge. In VASP's r²SCAN, the bands have an overlap of 1.18 eV with it, and an overlap of 1.07 eV without.", "BoltzTraP2 interpolated the bands from 659 k-points that symmetry leaves distinct, and misses further points in and around the overlap by about 21 meV.", "If the real crystal has a gap, even HSE06 may leave it too narrow or closed, since the structure was relaxed without one, which can move the bonds that set it.", "The undoped crystal's own electrons and holes change the coefficient by 10 μV/K or more up to 10²¹ per cm³ at 300 K, up to 10²¹ at 600 K and up to 10²¹ at 900 K, and the second set's often at heavier doping and lower temperature too. Those values, of which some even have their sign reversed, hang on the overlap, and on giving electrons and holes the same relaxation time.", "The undoped values hang on the overlap, and the coefficient above all on the assumption that electrons and holes have the same relaxation time.", "No doping that was calculated gives the coefficient the carriers' own sign, so they have no power factor."]}, "run_times": {"this_property": ["Our DFT code, r²SCAN single point, 2 runs (8 atoms): 8 s (75 k-points) and 19 s (432 k-points) on 4 vCPUs (Intel Xeon).", "Our DFT code, r²SCAN single point with band energies, 6 runs (8 atoms, 256 k-points): from 6 s (bands at 139 k-points) to 16 s (bands at 135 k-points) on 16 vCPUs, summing to 52 s.", "Our DFT code, r²SCAN single point with band energies, 5 runs (8 atoms, 256 k-points): from 14 s (bands at 6 k-points) to 23 s (bands at 42 k-points) on 4 vCPUs (Intel Xeon), summing to 94 s.", "Gaussian-process model of a hybrid's correction to the bands, 5 runs: 1 to 2 s each on 4 vCPUs (Intel Xeon), summing to 6 s.", "Our DFT code, HSE06 single point with band energies, 4 runs (8 atoms, 36 k-points, light settings): from 96 s to 4.1 min (both of those: bands at 20 k-points) on 16 vCPUs, summing to 11 min.", "BoltzTraP2, band interpolation and Boltzmann transport (8 atoms, 11 bands, 659 irreducible k-points): 14 s on 4 vCPUs (Intel Xeon).", "BoltzTraP2, band interpolation and search for valleys (8 atoms, 11 bands, 659 irreducible k-points): 11 s on 4 vCPUs (Intel Xeon).", "Together these used 3.3 vCPU-hours."]}}